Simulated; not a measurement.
{"formula": "Sc8CAs3Se4", "space_group": "R-3m", "property": "electric field gradients and quadrupole couplings", "method": {"name": "r²SCAN", "program": "dft", "known_error": "In our tests on 74 crystals, 83 quadrupole couplings of various elements lay typically 10% from the measured ones, and within 25% four times in five, though small ones can be far off."}, "notes": ["The gradients are for atoms at rest. Vzz is the tensor's principal value of largest size. A coupling is the size of eQVzz/h, for the isotope's tabulated quadrupole moment Q (Stone, IAEA, INDC(NDS)-0833, 2021). A site's number counts its element's sites in the structure's order."], "caution": "Some of these results are doubtful; see the notes after them.", "structure": {"cell": {"a": 7.584, "c": 18.797}, "sites": [["Sc", "6c", 0, 0, 0.2543], ["Sc", "18h", 0.1519, 0.8481, 0.0727], ["C", "3a", 0, 0, 0], ["As", "9e", 0.5, 0, 0], ["Se", "3b", 0, 0, 0.5], ["Se", "9d", 0.5, 0, 0.5]], "relaxed_in": "r²SCAN", "starting_structure": "a calculated one from the Alexandria database"}, "values": {"sites": {"Sc1": {"Vzz_1e21_V_per_m2": 0.27, "asymmetry": 0.0, "isotope": "45Sc", "quadrupole_coupling_size_MHz": 1.44, "highest_NQR_line_MHz": 0.309}, "Sc2": {"Vzz_1e21_V_per_m2": -0.65, "asymmetry": 0.31, "isotope": "45Sc", "quadrupole_coupling_size_MHz": 3.45, "highest_NQR_line_MHz": 0.732}, "C": {"Vzz_1e21_V_per_m2": 0.15, "asymmetry": 0.0}, "As": {"Vzz_1e21_V_per_m2": -0.79, "asymmetry": 0.09, "Vzz_axis": "at 75° to its shortest bond (to Sc)", "isotope": "75As", "quadrupole_coupling_size_MHz": 5.95, "highest_NQR_line_MHz": 2.98}, "Se1": {"Vzz_1e21_V_per_m2": 0.18, "asymmetry": 0.0}, "Se2": {"Vzz_1e21_V_per_m2": -3.51, "asymmetry": 0.64}}}, "ground_state": {"method": "r²SCAN", "program": "dft", "energy_above_hull_meV_per_atom": 31, "magnetic_order": "none"}, "notes_on_the_results": {"notes": ["Among the atoms of As, Vzz lies along 3 different directions.", "By Löwdin's projections, As's p orbital along the axis of Vzz holds 1.40 electrons, and the two across it 1.38 each on average. These counts move charge from anions to cations, so they compare only between sites with like neighbours, and to about 0.03 electron. In our tests an imbalance of under 0.2 electron followed the gradient poorly.", "At Sc1, Sc2, C, Se1 and Se2, a coarser mesh of k-points may change the gradient by up to a quarter, or by 0.04 × 10²¹ V/m² where it is small."]}, "run_times": {"this_property": ["r²SCAN single point with electric field gradients, 2 runs (16 atoms): 11 s (7×7×7 k-mesh) and 20 s (9×9×9 k-mesh) on 16 vCPUs (AMD EPYC).", "r²SCAN single point (16 atoms, 9×9×9 k-mesh): 27 s on 16 vCPUs (AMD EPYC).", "Together these used 15 vCPU-minutes."]}}